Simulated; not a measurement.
{"formula": "C6H8ClN3O2", "space_group": "P2_1/c", "property": "band gap", "method": {"name": "HSE06, without phonons or spin–orbit coupling, but for the values that name the coupling", "program": "dft", "known_error": ""}, "notes": ["HSE06's band edges were sought on its k-mesh, at points where the ground state's bands lie at or near their edges, and where its own levels pointed to a narrower gap. So a place that symmetry doesn't fix is usually taken from those bands, and is only rough.", "Coordinates of k are in the reciprocal axes of the conventional cell."], "values": {"band_gap_eV": 3.36, "gap_type": "indirect, but nearly direct", "valence_top_at": "zone-boundary point k = (0.5, 0, 0)", "conduction_bottom_at": "near k = (0.45, 0, −0.25)", "least_direct_gap_eV": 3.38, "least_direct_gap_at": "zone-boundary point k = (0.5, 0, 0)", "band_gap_with_spin_orbit_eV": 3.36}, "structure": {"cell": {"a": 11.888, "b": 10.669, "c": 6.019, "beta": 97.1}, "sites": [["C", "4e", 0.0591, 0.0827, 0.2555], ["C", "4e", 0.1324, 0.5297, 0.7704], ["C", "4e", 0.1846, 0.7222, 0.7942], ["C", "4e", 0.2812, 0.6507, 0.7881], ["C", "4e", 0.3134, 0.0848, 0.2418], ["C", "4e", 0.3503, 0.0913, 0.0107], ["H", "4e", 0.0264, 0.552, 0.2253], ["H", "4e", 0.0575, 0.1302, 0.0943], ["H", "4e", 0.0855, 0.1511, 0.3866], ["H", "4e", 0.1804, 0.677, 0.3059], ["H", "4e", 0.2607, 0.165, 0.2712], ["H", "4e", 0.389, 0.0856, 0.3646], ["H", "4e", 0.4015, 0.0115, 0.9739], ["H", "4e", 0.3968, 0.1775, 0.9919], ["O", "4e", 0.407, 0.6916, 0.3038], ["O", "4e", 0.4718, 0.6169, 0.8192], ["N", "4e", 0.0935, 0.6469, 0.7843], ["N", "4e", 0.2467, 0.5269, 0.7735], ["N", "4e", 0.3929, 0.6931, 0.8045], ["Cl", "4e", 0.2295, 0.0914, 0.7964]], "relaxed_in": "r²SCAN+rVV10", "starting_structure": "a measured one from the Crystallography Open Database"}, "ground_state": {"method": "r²SCAN+rVV10", "program": "dft", "energy_above_hull_meV_per_atom": 409, "band_gap_eV": 2.57, "magnetic_order": "none"}, "notes_on_the_results": {"notes": ["At their nearest, the two edges' k-points lie 0.27 Å⁻¹ apart.", "Spin–orbit coupling doesn't change the gap in r²SCAN on this structure, and so is taken not to change HSE06's.", "The remaining notes are on the crystal's structure and ground state.", "Its volume ends 9% smaller than in the measured structure from which it began. The calculation leaves out thermal and zero-point expansion."]}, "run_times": {"this_property": ["HSE06 single point with band energies (80 atoms, 12 k-points, bands at 7 k-points): 41 s on 32 vCPUs (Intel Xeon).", "r²SCAN single point, 2 runs (80 atoms): 10 s (16 k-points) and 21 s (54 k-points) on 16 vCPUs (Intel Xeon).", "r²SCAN single point with band energies, 2 runs (80 atoms, 16 k-points): 26 s (bands at 27 k-points) and 55 s (bands at 61 k-points) on 16 vCPUs (Intel Xeon).", "r²SCAN+SOC single point with band energies (80 atoms, 16 k-points, with a search for the band edges over many further k-points): 1.8 min on 16 vCPUs (Intel Xeon).", "Together these used 80 vCPU-minutes.", "Of these, the runs added for a study of the band edges with spin–orbit coupling (methods run: r²SCAN, r²SCAN+SOC) used 58 vCPU-minutes.", "A calculation may also rest on runs that weren't added for it."]}}